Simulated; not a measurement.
{"formula": "Cu8O8(NO3)", "space_group": "Fmm2", "property": "electric field gradients and quadrupole couplings", "method": {"name": "r²SCAN", "program": "dft", "known_error": "In our tests on 74 crystals, none a known magnet or with a U, 83 quadrupole couplings lay typically 10% from the measured ones, but small ones can be far off, and in four salts with nearly degenerate d orbitals Fe's Mössbauer splittings were mostly 1.6 to 3 times too large."}, "notes": ["The gradients are for atoms at rest. Vzz is the tensor's principal value of largest size. A coupling is the size of eQVzz/h, for the isotope's tabulated quadrupole moment Q (Stone, IAEA, INDC(NDS)-0833, 2021). A site's number counts its element's sites in the structure's order.", "The remaining notes are on the crystal's structure and ground state.", "Without a U, r²SCAN can turn an insulating oxide or halide with moments into a metal.", "r²SCAN can give a metal moments that are too large, or that the real one lacks, and can choose the wrong order."], "caution": "Some of these results are doubtful; see the notes after them.", "values": {"sites": {"Cu1": {"Vzz_1e21_V_per_m2": -6.37, "asymmetry": 0.01, "Vzz_axis": "along c", "isotope": "63Cu", "quadrupole_coupling_size_MHz": 33.9, "highest_NQR_line_MHz": 16.9}, "Cu2": {"Vzz_1e21_V_per_m2": -2.47, "asymmetry": 0.05, "Vzz_axis": "along c", "isotope": "63Cu", "quadrupole_coupling_size_MHz": 13.1, "highest_NQR_line_MHz": 6.57}, "Cu3": {"Vzz_1e21_V_per_m2": -7.87, "asymmetry": 0.04, "Vzz_axis": "at 86° to its shortest bond (to O)", "isotope": "63Cu", "quadrupole_coupling_size_MHz": 41.9, "highest_NQR_line_MHz": 20.9}, "Cu4": {"Vzz_1e21_V_per_m2": -9.17, "asymmetry": 0.06, "Vzz_axis": "at 86° to its shortest bond (to O)", "isotope": "63Cu", "quadrupole_coupling_size_MHz": 48.8, "highest_NQR_line_MHz": 24.4}, "Cu5": {"Vzz_1e21_V_per_m2": -4.67, "asymmetry": 0.17, "Vzz_axis": "at 81° to its shortest bond (to O)", "isotope": "63Cu", "quadrupole_coupling_size_MHz": 24.8, "highest_NQR_line_MHz": 12.5}, "N": {"Vzz_1e21_V_per_m2": -1.67, "asymmetry": 0.25, "isotope": "14N", "quadrupole_coupling_size_MHz": 0.827, "highest_NQR_line_MHz": 0.673}, "O1": {"Vzz_1e21_V_per_m2": 21.3, "asymmetry": 0.8, "isotope": "17O", "quadrupole_coupling_size_MHz": 13.2, "highest_NQR_line_MHz": 3.61}, "O2": {"Vzz_1e21_V_per_m2": 20.8, "asymmetry": 0.93, "isotope": "17O", "quadrupole_coupling_size_MHz": 12.9, "highest_NQR_line_MHz": 3.44}, "O3": {"Vzz_1e21_V_per_m2": 5.07, "asymmetry": 0.62, "isotope": "17O", "quadrupole_coupling_size_MHz": 3.14, "highest_NQR_line_MHz": 0.884}, "O4": {"Vzz_1e21_V_per_m2": 4.83, "asymmetry": 0.43, "isotope": "17O", "quadrupole_coupling_size_MHz": 2.99, "highest_NQR_line_MHz": 0.867}}}, "structure": {"cell": {"a": 8.898, "b": 9.325, "c": 10.124}, "sites": [["Cu", "4a", 0, 0, 0], ["Cu", "4a", 0, 0, 0.2346], ["Cu", "8b", 0.25, 0.25, 0.1145], ["Cu", "8c", 0, 0.2482, 0.8621], ["Cu", "8d", 0.2492, 0, 0.3641], ["N", "4a", 0, 0, 0.6252], ["O", "4a", 0, 0, 0.7497], ["O", "8c", 0, 0.1168, 0.5655], ["O", "16e", 0.1483, 0.1431, 0.2566], ["O", "16e", 0.148, 0.14, 0.9735]], "relaxed_in": "r²SCAN", "starting_structure": "a calculated one from the Materials Project"}, "ground_state": {"method": "r²SCAN", "program": "dft", "energy_above_hull_meV_per_atom": 50, "magnetic_order": "ferrimagnetic", "kind_of_order_is_decided_in_this_method": false}, "notes_on_the_results": {"notes": ["By Löwdin's projections, Cu1's d orbitals hold 9.26 electrons, and dxy + dx²−y² − (dxz + dyz)/2 − dz² is −0.56, with z along the axis of Vzz; Cu3's d orbitals hold 9.32 electrons, and dxy + dx²−y² − (dxz + dyz)/2 − dz² is −0.53, with z along the axis of Vzz; Cu4's d orbitals hold 9.34 electrons, and dxy + dx²−y² − (dxz + dyz)/2 − dz² is −0.54, with z along the axis of Vzz. These counts move charge from anions to cations, so they compare only between sites with like neighbours, and to about 0.03 electron. A positive imbalance makes Vzz more positive, but uneven p orbitals, which aren't counted, often outweigh it.", "At N, O1, O2, O3 and O4, a coarser mesh of k-points may change the gradient by up to a quarter, or by 0.04 × 10²¹ V/m² where it is small.", "The gradients are those of the magnetic state, whose order, uneven filling of the orbitals or slight distortion can give a site a gradient or an asymmetry that the structure's symmetry forbids. Where it makes a site's atoms differ, the largest is given. Vzz runs from −9.17 to −8.90 at Cu4, from +4.75 to +5.07 at O3 and from +4.37 to +4.83 at O4. An NQR line leaves out the hyperfine field of that order, which would split it.", "Where the asymmetry is near 1, Vzz's sign and axis say little.", "The remaining notes are on the crystal's structure and ground state.", "The magnetic order is undecided, since the lowest states are too close to rank with confidence."]}, "run_times": {"this_property": ["r²SCAN single point with electric field gradients, 2 runs (20 atoms, spin-polarised): 3.4 min (448 k-points) and 4.6 min (10×10×10 k-mesh) on 16 vCPUs (AMD EPYC).", "r²SCAN single point (20 atoms, 432 k-points, spin-polarised): 3.8 min on 16 vCPUs (AMD EPYC).", "Together these used 3.1 vCPU-hours."]}}